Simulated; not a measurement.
{"formula": "AcVAsO6", "space_group": "P312", "property": "band gap", "method": {"name": "HSE06, without phonons or spin–orbit coupling, but for the values that name the coupling", "program": "dft", "known_error": "In our tests on seven magnetic oxides of Ti or V, HSE06's gap was 0.9 to 2.2 eV wider than the measured one."}, "notes": ["Whether the gap is direct is judged in the zone of the magnetic cell, which is twice as large as the crystal's primitive cell and folds its bands.", "Excitations within a partly filled d shell can absorb light far below this gap.", "That is with the moments along c, and is only an estimate, since a magnet's band edges may be other states in the two methods.", "The remaining notes are on the crystal's structure and ground state.", "r²SCAN+U can choose the wrong magnetic order, or give one to a crystal that really has none.", "A U can give moments to a compound with one d electron that really has none, as it does the metal SrVO₃, and VO₂, whose ions really pair."], "structure": {"cell": {"a": 5.042, "c": 5.326}, "sites": [["Ac", "1a", 0, 0, 0], ["V", "1d", "1/3", "2/3", 0.5], ["As", "1f", "2/3", "1/3", 0.5], ["O", "6l", 0.398, 0.0133, 0.3012]], "relaxed_in": "r²SCAN+U (U = 1 eV on V)", "starting_structure": "a calculated one from the Alexandria database"}, "values": {"band_gap_eV": 3.07, "gap_type": "indirect", "least_direct_gap_eV": 3.14, "band_gap_with_spin_orbit_eV": 3.07, "sizes_of_the_largest_moments_within_atomic_spheres_μB": {"V": 0.8}}, "ground_state": {"method": "r²SCAN+U", "program": "dft", "energy_above_hull_meV_per_atom": 66, "band_gap_eV": 1.47, "band_gap_with_spin_orbit_eV": 1.46, "magnetic_order": "antiferromagnetic"}, "notes_on_the_results": {"notes": ["Spin–orbit coupling doesn't change the gap in r²SCAN+U on this structure, and so is taken not to change HSE06's."]}, "run_times": {"this_property": ["HSE06 single point (18 atoms, 32 k-points, spin-polarised): 52 s on 16 vCPUs (Intel Xeon)."]}}